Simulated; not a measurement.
{"series": "the reactions of one bond (at In22–O65, one of the stack's own In–O bonds) in a stack of amorphous Al₂O₃ on amorphous In₃GaZn₂O₈, by the reagent", "what_changes": "the reagent", "about": "These values are gathered from the members' own records, and the series may have further members that aren't given here. A pair of members is compared in the methods that have both. The methods disagree on it if two put it in opposite orders, each by more than any stated margin, and it's otherwise too close to tell if one is within that margin. Signs are counted likewise. A percentage is null where the mean size is within the margin. Agreement between methods doesn't show that they're right.", "quantities": [{"quantity": "the reaction energy, in eV", "methods_and_checks": ["Plane-wave PAW DFT, with waves that fade out about a cutoff of 510 eV and end at 561, the one k-point (¼, ¼, ¼) and 0.01 eV of Gaussian smearing. A learned potential proposed each route, and r²SCAN and HSE06 each relaxed its ends and its elastic band, unless a member's note says otherwise. The other hybrids are single points on HSE06's path, and the other functionals on r²SCAN's. Each member has its own lowest route, so the partner atoms can differ, as well as what the series changes. A route has a start and an end. Each is this route's own local minimum, with the reactants or the products side by side, and their lowest form can lie well under it. Against 10 measured activation energies of H₂'s reaction with dangling bonds and of the H's loss, with zero-point terms, HSE06 was 0.35 eV off on average (16% of their size). That missed our marks, but beat predicting no change between like cases. The others' mean misses were: HISS 0.36 eV (17%), r²SCAN 0.39 eV (18%). At the Si and Ge of a channel, its barriers counted from H₂ in the gas were on average 0.33 eV too low (21%), and its energies to free an H atom 0.48 eV too high (18%). Some of the measured barriers count from H₂ dissolved in the oxide, which could move that first error by 0.1 eV (6%) either way. Those are all in Si, SiGe, SiC or SiO₂, and no other material's, passivant's or step's energy was checked."], "members": [{"member": "H₂", "note": "The step is In–O + H₂ → In–H + H–O. In r²SCAN no part of the molecule ends on the bond's own In22. In r²SCAN the program warned that an end may lie above its minimum, which would make the barrier from it too low. In r²SCAN the path passes a well of at least 1.20 eV, so it is more than one step, and only one of its tops was climbed. In r²SCAN the path dips at least 0.57 eV under its end on that side of the top, so the barrier from that dip is higher. The hybrids' values are single points on r²SCAN's path.", "HSE06": -0.01, "HISS": -0.02, "r²SCAN": 0.07, "r²SCAN+rVV10": 0.07, "RPBE": 0.24}, {"member": "H₂O", "note": "The step is In–O + H₂O → In–OH + H–O. In HSE06 and r²SCAN the program warned that an end may lie above its minimum, which would make the barrier from it too low. The two paths differ in whether O89–Al143, O134–Al179 and Zn44–O104 change, so some of the functionals' spread may come from that.", "HSE06": -0.33, "HISS": -0.48, "r²SCAN": -0.33, "r²SCAN+rVV10": -0.34, "RPBE": -0.13}], "agreement": {"margin": 0.05, "all methods": {"on_each_member's_sign": {"agree": 1, "disagree": 0, "too_close_to_tell": 1}, "on_each_pair's_order": {"agree": 1, "disagree": 0}}, "HISS against HSE06": {"on_each_member's_sign": {"agree": 1, "disagree": 0, "too_close_to_tell": 1}, "on_each_pair's_order": {"agree": 1, "disagree": 0}, "mean_difference": -0.08, "mean_absolute_difference_as_percent_of_the_mean_size": 47.1, "mean_absolute_difference_in_changes_between_members_as_percent_of_their_mean_size": 43.7}, "r²SCAN against HSE06": {"on_each_member's_sign": {"agree": 1, "disagree": 0, "too_close_to_tell": 1}, "on_each_pair's_order": {"agree": 1, "disagree": 0}, "mean_difference": 0.04, "mean_absolute_difference_as_percent_of_the_mean_size": 23.5, "mean_absolute_difference_in_changes_between_members_as_percent_of_their_mean_size": 25.0}, "r²SCAN+rVV10 against HSE06": {"on_each_member's_sign": {"agree": 1, "disagree": 0, "too_close_to_tell": 1}, "on_each_pair's_order": {"agree": 1, "disagree": 0}, "mean_difference": 0.035, "mean_absolute_difference_as_percent_of_the_mean_size": 26.5, "mean_absolute_difference_in_changes_between_members_as_percent_of_their_mean_size": 28.1}, "RPBE against HSE06": {"on_each_member's_sign": {"agree": 1, "disagree": 0, "too_close_to_tell": 1}, "on_each_pair's_order": {"agree": 1, "disagree": 0}, "mean_difference": 0.225, "mean_absolute_difference_as_percent_of_the_mean_size": 132.4, "mean_absolute_difference_in_changes_between_members_as_percent_of_their_mean_size": 15.6}}}]}